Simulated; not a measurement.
{"formula": "K6Na3GaSb4", "space_group": "P6_3/mmc", "property": "point defect", "of": {"defect": "Ga vacancy"}, "method": {"name": "HSE06 supercell at one k-point, with the atoms held where r²SCAN+rVV10 left them after a search in PBEsol, and corrected for its size", "program": "VASP 6.6.1, with our DFT code for the band gap and the permittivities, and pydefect 0.10.1 for the correction"}, "notes": ["Charges from +3 to −3 were calculated, in a supercell of 56 atoms whose images lie 10.1 Å apart. There, at one mean-value k-point, away from Γ, VASP relaxed 39 defect structures with PBEsol, and then, with r²SCAN+rVV10, the best at each charge that the defect held. A relaxation stops, often at its first step in the second functional, once it is predicted to gain under 4 meV more in the first or 8 meV in the second, and that gain is counted. One that runs out of steps may have up to 50 meV left. The size correction (after Kumagai and Oba) uses a static permittivity of 9.8 to 12.2 by axis.", "The remaining notes are on the crystal's structure and ground state.", "Without spin–orbit coupling, a narrow gap in r²SCAN+rVV10 of a compound of Sb, Te, Hg or Tl can be too wide as well as too narrow."], "caution": "Some of these results are doubtful; see the notes after them.", "structure": {"cell": {"a": 10.103, "c": 10.422}, "sites": [["K", "12k", 0.208, 0.416, 0.5384], ["Na", "6h", 0.1153, 0.2306, 0.25], ["Ga", "2c", "1/3", "2/3", 0.25], ["Sb", "2a", 0, 0, 0], ["Sb", "6h", 0.482, 0.964, 0.25]], "relaxed_in": "r²SCAN+rVV10", "starting_structure": "a calculated one from the Materials Project"}, "values": {}, "ground_state": {"method": "r²SCAN+rVV10", "program": "our DFT code", "energy_above_hull_meV_per_atom": 0, "magnetic_order": "none"}, "notes_on_the_results": {"notes": ["VASP then ran HSE06 on seven of the defect's structures and on the perfect cell, with the atoms held. Those are the states that were stable in r²SCAN or might become so, and the hybrid hasn't tested any other charge. The valence-band top is the perfect cell's highest level, moved by r²SCAN's step from its k-point to the true top, and the gap of 1.4 eV is HSE06's by our DFT code. These values leave out spin–orbit coupling, which narrows the ground state's gap by 0.07 eV.", "Its levels in HSE06 aren't settled, since not every run finished soundly.", "Counting from the valence-band top, the study from r²SCAN+rVV10's energies, in the same gap, has (+2/+1) at 0.14 eV; (+1/−1) at 1.02 eV.", "These further numbers aren't settled. By HSE06's own states, at +2, +1, 0, −1 and −2, (+2/+1) lies 0.19 eV above the valence-band top, and (+1/−1) lies 0.19 eV below the conduction-band bottom."], "on_the_method": {"known_error": "This sort of defect wasn't checked systematically, but donors' levels deeper than 0.1 eV were 0.3 eV from measured ones on average, and anion vacancies' 0.5 eV."}}, "run_times": {"this_property": ["Our DFT code, r²SCAN single point (28 atoms, 3×3×3 k-mesh): 24 s on 4 vCPUs (AMD EPYC).", "Our DFT code, r²SCAN single point (28 atoms, 4×4×4 k-mesh): 7 s on 16 vCPUs (AMD EPYC).", "Our DFT code, r²SCAN single point with band energies, 3 runs (28 atoms, 3×3×3 k-mesh): from 12 s (bands at 6 k-points) to 18 s (bands at 18 k-points) on 16 vCPUs (AMD EPYC), summing to 45 s.", "Our DFT code, r²SCAN single point with band energies (28 atoms, 3×3×3 k-mesh, bands at 4 k-points): 36 s on 4 vCPUs (AMD EPYC).", "Our DFT code, HSE06 single point with band energies (28 atoms, 2×2×2 k-mesh, bands at 1 k-point): 2.2 min on 32 vCPUs (AMD EPYC).", "Our DFT code, r²SCAN DFPT Γ-point phonons, permittivity and Born charges with their ground state (28 atoms, 3×3×3 k-mesh, 4×4×4 k-mesh for the density and further k-points of its own for the field's response): 5.2 min on 16 vCPUs (AMD EPYC).", "pydefect, finite-size charge corrections, 53 runs: 2 to 5 s each on 4 vCPUs, summing to 2.5 min.", "Its runs, timed or not, include those on the perfect crystal, and the semilocal search for the defect's structures."]}}